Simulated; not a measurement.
{"formula": "La2Ag3Al4Sn", "space_group": "P-4m2", "property": "Mössbauer parameters", "of": {"nucleus": "119Sn"}, "method": {"name": "r²SCAN", "program": "dft", "known_error": "In our tests its isomer shifts missed 27 measured ones by 0.12 mm/s on average, and its splittings were typically a quarter off, and too large for tin(II)."}, "notes": ["The parameters are for atoms at rest. Velocities are for the γ ray of 23.87 keV. The splitting has the sign of eQVzz, for the excited level's tabulated quadrupole moment Q of −132 mb (Stone, IAEA, INDC(NDS)-0833, 2021).", "The isomer shift is against CaSnO₃ or SnO₂, from the density at the nucleus by a straight line that is fitted to the measured shifts of 27 sites. How well it ranks similar crystals hasn't been tested.", "Spin–orbit coupling is left out, which can move the gradients at and beside Sn. In our tests it moved some heavy elements' by next to nothing, and Bi's in Bi₂Se₃ by over half."], "structure": {"cell": {"a": 4.453, "c": 11.025}, "sites": [["La", "2g", 0, 0.5, 0.2576], ["Ag", "1a", 0, 0, 0], ["Ag", "2g", 0, 0.5, 0.6252], ["Al", "1c", 0.5, 0.5, 0.5], ["Al", "1d", 0, 0, 0.5], ["Al", "2g", 0, 0.5, 0.8528], ["Sn", "1b", 0.5, 0.5, 0]], "relaxed_in": "r²SCAN", "starting_structure": "a calculated one from the Alexandria database"}, "values": {"sites": {"Sn": {"isomer_shift_mm_per_s": 1.81, "quadrupole_splitting_mm_per_s": 0.88, "Vzz_1e21_V_per_m2": -10.6, "asymmetry": 0, "Vzz_axis": "along c"}}}, "ground_state": {"method": "r²SCAN", "program": "dft", "energy_above_hull_meV_per_atom": 54, "magnetic_order": "none"}, "notes_on_the_results": {"notes": ["By Löwdin's projections, Sn's valence shell holds 1.24 s and 2.90 p electrons, of which the p orbital along the axis of Vzz holds 1.00 electrons, and the two across it 0.95 each on average. These counts move charge from anions to cations, so they compare only between sites with like neighbours, and to about 0.03 electron. In our tests an imbalance of under 0.2 electron followed the gradient poorly. In a few test crystals an s electron was worth about +3.6 mm/s of shift, and a p electron −0.4."]}, "run_times": {"this_property": ["r²SCAN single point with electric field gradients (10 atoms, 1,800 k-points): 25 s on 16 vCPUs (AMD EPYC).", "r²SCAN single point with electric field gradients (10 atoms, 784 k-points): 42 s on 4 vCPUs (AMD EPYC).", "r²SCAN single point (10 atoms, 384 k-points): 35 s on 4 vCPUs (AMD EPYC).", "Together these used 12 vCPU-minutes."]}}